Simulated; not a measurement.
{"formula": "BaSrGa2", "space_group": "P4/mmm", "property": "orbital make-up of the electronic states", "method": {"name": "r²SCAN, with Löwdin's projections of the states", "program": "our DFT code", "known_error": "In our tests on 61 crystals, our DFT code and VASP agreed within 0.05 eV on a centre and 1 point on a share nine times in ten, but another choice of orbitals often changes a share by 10 to 60% of itself, and typically moves a centre by 0.1 eV, or by 0.3 for an early metal's d and 0.7 for a metal's p."}, "notes": ["Our DFT code projects the states on free atoms' orbitals, made orthogonal by Löwdin's method, and our own script averages over energy, so counts and shares are approximate.", "A shell's centre is the mean energy of the middle 80% of its filled states, over all its element's atoms, and its marks are the means around their 10% and 90% points. Its count includes its share of the bonds, so a formally empty shell has one too.", "Energies are from the Fermi level, and states are counted down to −17 eV. A shell may have gaps between its marks, so its centre is a mean and needn't be a level. Weight in a distant band can pull a mark far out, and the centre too.", "Densities of states are of both spins, and are converged to about 5%, except beside narrow peaks and in dips. Those at the Fermi level are averaged over about 0.1 eV, so beside a steep edge they take in its tail.", "The rest of the states lies in shells that aren't named, such as most elements' outer s, or in no orbital, as between the atoms. Most metals' empty p shells aren't projected on, so their neighbours' counts and shares take in part of that weight.", "The empty d shells of Ba and Sr are projected on for the shares, and not for the counts.", "The d shells of Ba and Sr are wide enough to take in part of the neighbours' states, so their weight at the Fermi level can be too high.", "These states are calculated without spin–orbit coupling, which would split Ba 5p."], "structure": {"cell": {"a": 4.018, "c": 7.817}, "sites": [["Ba", "1a", 0, 0, 0], ["Sr", "1b", 0, 0, 0.5], ["Ga", "2h", 0.5, 0.5, 0.2884]], "relaxed_in": "r²SCAN", "starting_structure": "a calculated one from the Alexandria database"}, "values": {"filled_shells": {"Ba 5p": {"electrons_per_atom": 5.9, "centre_eV": -14.07, "lower_mark_eV": -14.4, "upper_mark_eV": -13.8}, "Ga 4s": {"electrons_per_atom": 1.7, "centre_eV": -5.62, "lower_mark_eV": -6.6, "upper_mark_eV": -4.0}, "Ga 4p": {"electrons_per_atom": 2.6, "centre_eV": -1.07, "lower_mark_eV": -3.4, "upper_mark_eV": -0.3}}, "states_at_the_fermi_level_per_eV_per_atom": 0.54, "mean_states_per_eV_per_atom_in_ranges_from_the_fermi_level": {"−1.5 to 0 eV": 0.81, "−0.3 to 0 eV": 0.57, "0 to 0.3 eV": 0.53, "0 to 1.5 eV": 0.57}, "shares_at_the_fermi_level_percent": {"Ga 4p": 55, "Ba 5d": 19, "Sr 4d": 17, "Ga 4s": 4, "the rest": 5}, "states_at_the_fermi_level_per_eV_per_atom_of_its_element": {"Ba 5d": 0.41, "Sr 4d": 0.36, "Ga 4s": 0.045, "Ga 4p": 0.59}}, "ground_state": {"method": "r²SCAN", "program": "our DFT code", "energy_above_hull_meV_per_atom": 113, "magnetic_order": "none"}, "notes_on_the_results": {"notes": ["Within 1.5 eV of the Fermi level the density of states, per eV and atom and averaged over about 0.1 eV, is highest (1.19) at −1.05 eV. It stays above half of that from −1.58 to −0.28 eV, which reaches beyond those 1.5 eV. Within 1.5 eV of the Fermi level it is lowest (0.49) at +1.25 eV.", "The remaining notes are on the crystal's structure and ground state.", "Another structure of this formula, one from Alexandria in space group Amm2, lies 67 meV per atom below the crystal."]}, "run_times": {"this_property": ["Our DFT code, r²SCAN single point with density of states, 2 runs (4 atoms, 405 k-points, 2,304-point k-mesh for the density of states): 33 s each on 4 vCPUs (Intel Xeon).", "Of these, the runs added for the analysis of the shells (methods run: r²SCAN) used 2.2 vCPU-minutes.", "Of these, the runs added for the analysis of the Fermi level (methods run: r²SCAN) used 2.2 vCPU-minutes.", "A calculation may also rest on runs that weren't added for it."]}}